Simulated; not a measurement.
{"formula": "Zn3BeS4", "space_group": "R3m", "property": "infrared spectrum", "method": {"name": "r²SCAN, from the harmonic vibrations at Γ and the Born charges", "program": "dft", "known_error": "In our tests of r²SCAN on 200 measured infrared and Raman lines of 41 crystals, half of the frequencies were within 1.6% and nine in ten within 7%, soft ones worst, but no intensity was compared with a measurement."}, "notes": ["By symmetry, the optical modes are 7A1 + 7E, seen in both Raman and infrared spectra.", "Only a few kinds of bond are examined in naming a mode's motion, so it may also stretch others.", "The lines are at their harmonic, transverse frequencies. Stability away from Γ wasn't calculated. Intensities are areas, averaged over directions and for a mole of the formula as it's written. A relative one has the largest as 100. Brackets give the direction of the field that is absorbed. Only the main shares of the kinetic energy are given.", "The remaining notes are on the crystal's structure and ground state.", "The gap in r²SCAN is typically 20 to 30% too narrow, by our tests."], "values": {"infrared_active_lines": 14, "strongest_line_cm-1": 392, "its_intensity_km_per_mol": 1105, "total_intensity_km_per_mol": 2980, "highest_polar_longitudinal_frequency_cm-1": 621, "lines": [{"frequency_cm-1": 61, "symmetry": "E (⊥ c)", "relative_intensity": 0, "raman_active": true, "kinetic_energy": "Zn 70%, S 29%"}, {"frequency_cm-1": 64, "symmetry": "E (⊥ c)", "relative_intensity": 0, "raman_active": true, "kinetic_energy": "Zn 70%, S 29%"}, {"frequency_cm-1": 114, "symmetry": "E (⊥ c)", "relative_intensity": 2, "raman_active": true, "kinetic_energy": "S 67%, Zn 18%, Be 15%"}, {"frequency_cm-1": 150, "symmetry": "A1 (∥ c)", "relative_intensity": 0, "raman_active": true, "kinetic_energy": "Zn 80%, S 20%"}, {"frequency_cm-1": 170, "symmetry": "A1 (∥ c)", "relative_intensity": 0, "raman_active": true, "kinetic_energy": "Zn 71%, S 26%"}, {"frequency_cm-1": 251, "symmetry": "A1 (∥ c)", "relative_intensity": 17, "raman_active": true, "kinetic_energy": "S 48%, Zn 46%"}, {"frequency_cm-1": 291, "symmetry": "E (⊥ c)", "relative_intensity": 68, "raman_active": true, "kinetic_energy": "S 69%, Zn 31%"}, {"frequency_cm-1": 297, "symmetry": "E (⊥ c)", "relative_intensity": 1, "raman_active": true, "kinetic_energy": "S 73%, Zn 27%"}, {"frequency_cm-1": 306, "symmetry": "E (⊥ c)", "relative_intensity": 8, "raman_active": true, "kinetic_energy": "S 75%, Zn 25%"}, {"frequency_cm-1": 318, "symmetry": "A1 (∥ c)", "relative_intensity": 33, "raman_active": true, "kinetic_energy": "S 75%, Zn 22%"}, {"frequency_cm-1": 350, "symmetry": "A1 (∥ c)", "relative_intensity": 0, "raman_active": true, "kinetic_energy": "S 94%"}, {"frequency_cm-1": 357, "symmetry": "A1 (∥ c)", "relative_intensity": 0, "raman_active": true, "kinetic_energy": "S 83%, Zn 17%"}, {"frequency_cm-1": 392, "symmetry": "E (⊥ c)", "relative_intensity": 100, "raman_active": true, "kinetic_energy": "Be 79%, S 20%", "motion": "stretches Be–S"}, {"frequency_cm-1": 594, "symmetry": "A1 (∥ c)", "relative_intensity": 40, "raman_active": true, "kinetic_energy": "Be 85%", "motion": "stretches Be–S"}]}, "structure": {"cell": {"a": 3.722, "c": 36.596}, "sites": [["Zn", "3a", 0, 0, 0], ["Zn", "3a", 0, 0, 0.247], ["Zn", "3a", 0, 0, 0.494], ["Be", "3a", 0, 0, 0.7466], ["S", "3a", 0, 0, 0.1837], ["S", "3a", 0, 0, 0.4303], ["S", "3a", 0, 0, 0.6895], ["S", "3a", 0, 0, 0.9367]], "relaxed_in": "r²SCAN", "starting_structure": "a calculated one from the Materials Project"}, "ground_state": {"method": "r²SCAN", "program": "dft", "energy_above_hull_meV_per_atom": 37, "magnetic_order": "none"}, "notes_on_the_results": {"notes": ["The Born charges, as means over directions and each element's atoms, are 1.93 for Zn, 1.87 for Be and −1.92 for S."]}, "run_times": {"this_property": ["r²SCAN DFPT Γ-point phonons, permittivity and Born charges with their ground state (8 atoms, 100 k-points, further k-points of its own for the field's response): 33 s on 16 vCPUs (Intel Xeon)."]}}